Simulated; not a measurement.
{"step": "HCOOH* → HCOO* + H*", "covered_by": "CO*, 10 in the cell, or 9.1 a nm²", "face": "Ir(211)", "about": "Part of a network of reactions for the thermal atomic layer deposition of Ir on itself. The slab was cut from the crystal at rev-vdW-DF2's lattice (a = 3.859 Å), and is 8.5 Å thick, with its lowest 50% of atoms held. It has (111) terraces three atoms wide, between (100) steps. In rev-vdW-DF2's tests of this slab with Cl, CO and an adatom, a finer k-mesh than the energies' moved an energy of adsorption by up to 0.008 eV (0.4%), a wider cell (where the site was the same) by 0.009 eV (0.5%), and more held layers by 0.02 eV (1.2%), where the percentages are of those energies' mean size.", "method": "Plane-wave PAW DFT in our DFT code. rev-vdW-DF2 made the structures and vibrations, from starts that learned potentials proposed, and r²SCAN+rVV10, optB88-vdW and RPBE are single points on those structures. optB88-vdW is close kin to rev-vdW-DF2, so their agreement shows little. RPBE has no dispersion, so it binds large fragments too weakly, to the slab and to each other. A star marks what is adsorbed. Energies are electronic, with no zero-point energy unless they say so. PET-MAD ran with D3 dispersion. The slab is Ir72, with its lowest 36 atoms held, in a cell of 1.09 nm² by 25 Å, with a dipole correction. Its k-mesh is 2×2 shifted for structures and 3×3 shifted for energies, which are extrapolated from a Gaussian smearing of 0.2 eV. Each energy had a search for lower electronic states. rev-vdW-DF2's also tested for a magnet, and the other methods have spin only where it found one. In a bond or a structure the slab's atoms are marked (s) and the layer's (l), and z is from the slab's highest atom under the layer alone. Atoms count as bonded within 1.22 times the sum of their covalent radii plus 0.1 Å, and hollows of different stacking aren't told apart. Wavenumbers are with the slab held still, so by the reduced mass the stretch of a bond to one of its atoms is too low, by up to about half where that atom is much the lighter. The layer is held still too, so the stretch of a heavy atom's bond to one of its light atoms can be several times too low. The layer's copies are spectators, and whatever the equation names is added to them. Every structure has that same count, which stay whole on the slab but are arranged anew, and its energy is taken against the layer alone, as its own search arranged it, which needn't be the lowest way. What is added can squeeze the spectators into the rest of a small cell, which can cost more than on a wide face at this coverage. Only a metal atom that is added, bare or in a complex, may bond to spectators, and not if one of its ligands is their like. Any other bond to one counts as another species, and so as another step. Whether such a layer would form, or last at a process's temperature, isn't tested here. Each reactant and product is at its lowest found, in a cell of its own with the whole layer.", "the_layer_alone_in_rev-vdW-DF2": {"copies_by_their_bonds": {"C to 1 Ir": 10}}, "search": "The learned potential PET-MAD began 18 scans and 40 guesses with the bonds half made, tried tops in 64 further arrangements of the spectators, and refined the lowest. DFT tried 3 of its lowest paths, and a lower one may exist. Moves between sites, of the spectators too, are taken to be faster than the step.", "known_errors": ["Against 15 barriers of small molecules on Ru, Rh, Ir and NiAl, derived from measurements (three are those of functionals that match molecular beams, one of them RPBE), the mean absolute error was 0.41 eV (46% of the mean size) in rev-vdW-DF2, 0.50 (55%) in r²SCAN+rVV10, 0.35 (39%) in optB88-vdW and 0.16 (18%) in RPBE. On average rev-vdW-DF2 put the 7 from the gas 0.56 eV (77%) too low, the 5 splittings on the surface 0.29 eV (31%) too low and the 3 recombinations 0.28 eV (22%) too high. In rev-vdW-DF2, 29 differences between them of over 0.2 eV (0.87 on average) were 58% off, and 86% had the right sign. So rev-vdW-DF2 missed our pass mark (0.2 eV and 25%, with differences under 50% off and 85% right in sign). RPBE met it. Trends between faces are barely tested. No measured case had a halogen, a precursor or a large ligand, or was on Mo or a silicide.", "That check is of clean faces. Among spectators only two values were checked, water's binding among O on Ru and CO's barrier to burning among O on Rh (with 0.44 of a layer, against the measured 0.5), and the mean absolute error was 0.18 eV (20% of the mean size) in rev-vdW-DF2, 0.33 (37%) in r²SCAN+rVV10, 0.18 (21%) in optB88-vdW and 0.27 (30%) in RPBE. These are too few for a pass.", "A lower arrangement may exist. A fragment that is no step's reactant has seldom had such a start.", "Of 161 random states and tops on covered faces, a search twice as long from another seed found one lower by over 0.1 eV for 29 (18%), by 1.12 eV at most, and only a higher one for 25. It found one for 1 of the 2 that had none.", "In 14 random cases with no spin in the narrower cells, VASP's r²SCAN+rVV10 gave the saddles' heights over their two ends within 0.008 eV of this program's on average (1.0% of their mean size), and 0.04 eV at worst."], "outcome": "The top is a saddle that was converged on DFT's forces, with a negative curvature along its mode. DFT relaxations from its two sides gave the structures before and after it. Those could stop at 0.05 eV/Å, so either may be a shelf and no true minimum.", "top_above_the_reactants_eV": {"covered": {"rev-vdW-DF2": 0.47, "r²SCAN+rVV10": 0.47, "optB88-vdW": 0.51, "RPBE": 0.73, "range": "0.26 eV, 48% of their mean size (0.04 eV without RPBE)"}, "clean": {"rev-vdW-DF2": 0.24, "r²SCAN+rVV10": 0.28, "optB88-vdW": 0.24, "RPBE": 0.2}}, "top_above_the_free_molecule_eV": {"covered": {"rev-vdW-DF2": -0.13, "r²SCAN+rVV10": -0.41, "optB88-vdW": -0.18, "RPBE": 1.24, "range": "1.65 eV, 337% of their mean size (0.28 eV without RPBE)", "signs": "differ, but only by RPBE's"}, "clean": {"rev-vdW-DF2": -0.87, "r²SCAN+rVV10": -1.07, "optB88-vdW": -0.89, "RPBE": -0.27}}, "top_above_the_products_eV": {"covered": {"rev-vdW-DF2": 1.01, "r²SCAN+rVV10": 1.17, "optB88-vdW": 1.0, "RPBE": 0.93, "range": "0.24 eV, 23% of their mean size (0.17 eV without RPBE)"}, "clean": {"rev-vdW-DF2": 1.44, "r²SCAN+rVV10": 1.64, "optB88-vdW": 1.41, "RPBE": 1.33}}, "reaction_energy_eV": {"covered": {"rev-vdW-DF2": -0.54, "r²SCAN+rVV10": -0.7, "optB88-vdW": -0.49, "RPBE": -0.2, "range": "0.50 eV, 104% of their mean size (0.21 eV without RPBE)", "signs": "agree"}, "clean": {"rev-vdW-DF2": -1.2, "r²SCAN+rVV10": -1.36, "optB88-vdW": -1.18, "RPBE": -1.13}}, "rise_of_the_top_from_the_clean_face_eV": {"rev-vdW-DF2": 0.74, "r²SCAN+rVV10": 0.66, "optB88-vdW": 0.71, "RPBE": 1.51, "range": "0.85 eV, 94% of their mean size (0.08 eV without RPBE)", "signs": "agree"}, "rates": {"about": "By transition-state theory, at kT/h over the highest in free energy of the top and the two sides, with no tunnelling, diffusion or count of equivalent paths. Where two fragments meet, a constant is per site, and is to be multiplied by both coverages. The adsorbate's atoms vibrate harmonically on a rigid slab, with imaginary modes and those under 50 cm⁻¹ raised to that, which understates the entropy of what is loosely bound. They leave out the layer's own vibrations and the entropy of its arrangements.", "°C": [200, 300, 400], "forward": {"rev-vdW-DF2_zero_point_change_to_the_top_eV": -0.23, "rev-vdW-DF2_prefactor_over_the_top_at_300_°C_per_s": "5.9e+12", "log10_rate_constant_per_s": {"rev-vdW-DF2": [10.1, 10.6, 11.0], "r²SCAN+rVV10": [10.1, 10.6, 11.0], "optB88-vdW": [9.7, 10.3, 10.7], "RPBE": [7.4, 8.4, 9.1], "range": [2.7, 2.2, 1.9], "range_without_RPBE": [0.4, 0.3, 0.3]}}, "backward": {"rev-vdW-DF2_zero_point_change_to_the_top_eV": -0.09, "rev-vdW-DF2_prefactor_over_the_top_at_300_°C_per_s": "2.0e+13", "log10_rate_constant_per_s": {"rev-vdW-DF2": [3.4, 5.2, 6.5], "r²SCAN+rVV10": [1.7, 3.8, 5.3], "optB88-vdW": [3.6, 5.4, 6.6], "RPBE": [4.3, 5.9, 7.1], "range": [2.6, 2.1, 1.8], "range_without_RPBE": [1.9, 1.6, 1.3]}}, "from_the_gas": {"about": "Of an ideal gas that is trapped at every collision, and then either leaves or takes this step, on 15 sites a nm². It assumes a free way to where the path begins, which may be a ready hole in the layer, so the real chance may be orders of magnitude lower.", "collisions_per_site_and_s_at_10_Pa": [12000.0, 11000.0, 10000.0], "log10_chance_per_collision_if_the_way_in_is_free": {"rev-vdW-DF2": [-1.8, -2.2, -2.4], "r²SCAN+rVV10": [0.0, -0.2, -0.5], "optB88-vdW": [-1.3, -1.8, -2.1], "RPBE": [-16.4, -14.2, -12.7], "range": [16.4, 14.0, 12.2], "range_without_RPBE": [1.8, 2.0, 1.9]}}}, "in_rev-vdW-DF2": {"apart": {"HCOOH*": "O to 1 Ir", "H*": "H to 2 Ir", "HCOO*": "O to 1 Ir (×2)"}, "along_the_path": {"before": {"eV_against_the_top_on_the_structures_mesh": -0.4, "parting_O4–H5_Å": 1.01, "bonded": "O to 1 Ir"}, "top": {"eV_against_the_top_on_the_structures_mesh": 0.0, "parting_O4–H5_Å": 1.45, "bonded": "O to 1 Ir; H to 1 Ir"}, "after": {"eV_against_the_top_on_the_structures_mesh": -1.02, "parting_O4–H5_Å": 2.63, "bonded": "O to 1 Ir (×2); H to 2 Ir"}}, "at_the_top": {"bonds_to_the_slab_Å": {"O1–Ir(s)": [2.11], "H5–Ir(s)": [1.74]}, "own_bonds_Å": {"O1–C2": 1.27, "C2–H3": 1.11, "C2–O4": 1.26}, "bader_charge_e": -0.26, "bader_charges_e": {"O1": -1.08, "C2": 1.57, "H3": 0.12, "O4": -1.09, "H5": 0.23}, "work_function_eV": {"the_layer_alone": 6.43, "with_it": 6.22}, "wavenumbers_cm-1": "665i 88 151 165 267 310 349 696 764 894 976 1297 1317 1543 2948", "to_the_nearest_spectators_Å": ["O1–C(l) 2.67", "O1–C(l) 3.05", "O4–O(l) 3.10"], "structure_Å": "O1 0.00 0.00 1.30; C2 -1.05 0.19 1.99; H3 -0.91 0.09 3.08; O4 -2.20 0.48 1.56; H5 -2.31 -0.08 0.23; Ir(s) 0.30 0.40 -0.75; Ir(s) -2.16 -0.47 -1.47; C(l) 2.07 -1.68 1.17; C(l) 0.57 2.94 1.84; O(l) -4.01 2.90 2.26"}}, "notes": ["In RPBE the reactant lies above the free molecule at this structure, so barriers and rates from that state mean little there."], "doubts": ["The barrier to getting through the layer from the gas has no estimate here, and may be what limits this step."], "run_times": ["a search for a fragment's layers with the learned potential PET-MAD (116 atoms): 2,679 s on 16 vCPUs (AMD EPYC).", "anneals by molecular dynamics, and relaxations with a learned potential, and not DFT (92 atoms): 145 s on one shared H100.", "relaxations with a learned potential, and not DFT (92 atoms): 2 s on one shared H100.", "rev-vdW-DF2 relaxation of a slab in our DFT code, 5 runs (92 atoms): 121 to 552 s each on 16 vCPUs (AMD EPYC).", "rev-vdW-DF2 single point on a slab in our DFT code, with a search for lower electronic states, 3 runs (92 to 97 atoms): 45 to 1,465 s each on 16 vCPUs (AMD EPYC, Intel Xeon).", "a search for a fragment's poses with the learned potential PET-MAD (77 atoms): 428 s on 16 vCPUs (AMD EPYC).", "a search for a step's saddles with the learned potential PET-MAD, 2 runs (77 to 97 atoms): 1,632 to 2,084 s each on 16 vCPUs (AMD EPYC, Intel Xeon).", "a search for a fragment's poses among spectators with the learned potential PET-MAD (97 atoms): 612 s on 16 vCPUs (Intel Xeon).", "rev-vdW-DF2 search for a saddle and its ends in our DFT code, with the learned potential PET-MAD choosing the steps (97 atoms): 845 s on 16 vCPUs (AMD EPYC).", "r²SCAN+rVV10 single point on a slab in our DFT code, with a search for lower electronic states, 2 runs (92 to 97 atoms): 213 to 243 s each on 16 vCPUs (AMD EPYC).", "optB88-vdW single point on a slab in our DFT code, with a search for lower electronic states, 2 runs (92 to 97 atoms): 72 to 142 s each on 16 vCPUs (AMD EPYC, Intel Xeon).", "RPBE single point on a slab in our DFT code, with a search for lower electronic states, 2 runs (92 to 97 atoms): 74 to 105 s each on 16 vCPUs (AMD EPYC, Intel Xeon).", "rev-vdW-DF2 force constants of an adsorbate by finite differences in our DFT code (97 atoms): 1,996 s on 16 vCPUs (Intel Xeon)."]}